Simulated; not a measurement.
{"formula": "BaH2TeO2F4", "space_group": "Pmn2_1", "property": "Seebeck coefficient against doping and temperature", "of": {"carriers": "holes"}, "method": {"name": "Boltzmann equation at a constant relaxation time, on HSE06's bands with spin–orbit coupling, as our own script fitted them to its levels and r²SCAN's", "program": "The DFT code and BoltzTraP2 26.3.1", "known_error": "In our only tests with gaps over 1 eV in r²SCAN, on three oxides and TiCoSb, whose gaps reach 2.2 eV, it fell short of all 14 measured coefficients, typically by a third. Our checks add no k-points between the lines that a note describes, so a value can occasionally be off by several times what they show, above all where many bands cross near an edge, as in a supercell."}, "notes": ["Each mass is that of one parabolic band with as many holes and the same conductivity or Seebeck coefficient.", "The values without an axis are for grains of all orientations side by side.", "While one sign of carrier conducts, the coefficient depends on how the relaxation time changes with energy, and not on its length. The second set of values has scattering in proportion to the density of states, which in doped crystals missed measurements by more, nearly always falling short, and sometimes had the wrong sign.", "Doping only moves the Fermi level in the static crystal's bands, which is crude at 10²¹ per cm³. Phonon drag and polarons are left out, and whether the crystal can be so doped or so heated isn't calculated.", "The remaining notes are on the crystal's structure and ground state.", "The gap in r²SCAN is typically 20 to 30% too narrow, by our tests.", "With spin–orbit coupling a gap in r²SCAN is usually too narrow, so it needn't be nearer the real one than the gap without."], "caution": "Some of these results are doubtful; see the notes after them.", "structure": {"cell": {"a": 8.236, "b": 7.057, "c": 4.697}, "sites": [["Ba", "2a", 0, -0.1439, 0], ["H", "4b", 0.2075, 0.4564, -0.0607], ["Te", "2a", 0, 0.3604, 0.3103], ["O", "4b", 0.1695, 0.5139, 0.1167], ["F", "2a", 0, 0.2376, -0.0657], ["F", "2a", 0, 0.6922, 0.5092], ["F", "4b", 0.1699, 0.1314, 0.3455]], "relaxed_in": "r²SCAN", "starting_structure": "a calculated one from the Open Quantum Materials Database"}, "values": {"net_doping_per_cm3": [1e+18, 1e+19, 1e+20, 1e+21], "seebeck_coefficient_microvolt_per_K": {"300 K": [821, 622, 424, 226], "600 K": [858, 660, 461, 261], "900 K": [864, 665, 467, 265]}, "seebeck_coefficient_with_scattering_by_density_of_states_microvolt_per_K": {"300 K": [841, 643, 446, null], "600 K": [924, 726, 528, 330], "900 K": [930, 731, 533, 332]}, "seebeck_coefficient_by_axis_microvolt_per_K": {"a": {"300 K": [null, null, null, null], "600 K": [858, 659, 461, 260], "900 K": [862, 663, 464, 263]}, "b": {"300 K": [null, null, null, null], "600 K": [null, null, null, null], "900 K": [null, null, null, null]}, "c": {"300 K": [833, 635, 436, 234], "600 K": [853, 654, 455, 254], "900 K": [856, 658, 459, 257]}}, "conductivity_over_relaxation_time_1e18_per_ohm_m_s": {"300 K": [null, null, null, 1.5], "600 K": [0.0013, 0.013, 0.13, 1.2], "900 K": [0.0011, 0.011, 0.11, 1.1]}, "conductivity_over_relaxation_time_by_axis_1e18_per_ohm_m_s": {"a": {"300 K": [null, null, null, null], "600 K": [0.0025, 0.025, 0.25, 2.4], "900 K": [0.0022, 0.022, 0.22, 2.1]}, "b": {"300 K": [null, null, null, null], "600 K": [null, null, null, null], "900 K": [null, null, null, null]}, "c": {"300 K": [0.0011, 0.011, 0.11, 1.1], "600 K": [0.00092, 0.0092, 0.092, 0.9], "900 K": [0.00079, 0.0079, 0.079, 0.77]}}, "fermi_level_below_the_valence_band_top_eV": {"300 K": [-0.19, -0.14, -0.08, -0.01], "600 K": [-0.43, -0.31, -0.19, -0.07], "900 K": [-0.67, -0.49, -0.31, -0.13]}, "conductivity_mass_in_electron_masses": {"300 K": [null, null, null, 19], "600 K": [22, 22, 22, 23], "900 K": [25, 25, 25, 26]}, "seebeck_mass_in_electron_masses": {"300 K": [13, 13, 13, 12], "600 K": [8.4, 8.4, 8.4, 8.0], "900 K": [5.9, 5.9, 5.8, 5.5]}, "highest_power_factor_over_relaxation_time_1e10_W_per_m_K2_s": {"300 K": null, "600 K": 8.4, "900 K": 7.7}, "doping_at_that_power_factor_per_cm3": {"300 K": null, "600 K": 1e+21, "900 K": 1e+21}, "seebeck_coefficient_at_that_power_factor_microvolt_per_K": {"300 K": null, "600 K": 261, "900 K": 265}, "gap_of_these_bands_eV": 6.18}, "ground_state": {"method": "r²SCAN", "program": "dft", "energy_above_hull_meV_per_atom": 38, "magnetic_order": "none"}, "notes_on_the_results": {"notes": ["The holes are so heavy that they may hop rather than move in bands, which the calculation assumes.", "The bands are r²SCAN's, corrected by a fit to HSE06's own levels at 38 k-points. Near the edges the fit misses a point that is left out of it by about 2 meV, on average.", "The bands have a gap of 6.18 eV, against a gap of 5.26 eV in r²SCAN with spin–orbit coupling.", "Within 0.3 eV of their top, the valence bands have maxima at Γ (one valley) and at the zone-boundary point k = (0.5, 0.5, 0) (one valley, 0.04 eV lower). Here k is in the reciprocal axes of the conventional cell. Valleys with a barrier of under 15 meV between them count as one. Where two bands cross, the interpolation can make the crossing look like a valley.", "The sums count the calculated bands' states within 1.2 eV of the band edges, with BoltzTraP2's limit on the Fermi function's argument (fd._FD_XMAX) set to 60. For the second set, our script finds the mean squared velocity at each energy in bins of 0.005 meV, on up to eight randomly shifted k-meshes.", "BoltzTraP2 interpolated the bands from 459 k-points that symmetry leaves distinct, and misses further points near the edges by about 1 meV. The crystal's lattice planes lie up to 8.2 Å apart, so each k-point near a band edge was put on a line of 12 across the zone, at right angles to those planes. As a check, the sums were repeated with lines of half as many, and with a Fourier series that is smoother from one line to the next, each time with other random shifts. That changes the given tables of Seebeck coefficients and conductivities by 5% or less, with a coefficient's size taken as at least 86 μV/K and at most 500. Any that it changes by over 5%, or doesn't give, is null, as is an axis's coefficient wherever its conductivity is. So is any mass or power factor that rests on one, or itself changes by over 10%, or whose best doping isn't settled.", "The highest power factor is sought among the dopings of 10¹⁷ to 10²¹ per cm³ that give the coefficient the carriers' own sign, and leave the Fermi level within 0.5 eV of the gap. At 600 and 900 K it is still rising at one of those limits.", "The remaining notes are on the crystal's structure and ground state.", "The crystal's relaxation moved far from the starting structure."]}, "run_times": {"this_property": ["r²SCAN+SOC single point with band energies, 7 runs (20 atoms, 54 k-points): from 24 s (bands at 8 k-points) to 2.3 min (bands at 93 k-points) on 16 vCPUs (Intel Xeon), summing to 7.0 min.", "Gaussian-process model of a hybrid's correction to the bands, 3 runs: 2 s each on 4 vCPUs (Intel Xeon), summing to 6 s.", "HSE06+SOC single point with band energies, 2 runs (20 atoms, 18 k-points, light settings): 3.9 min (bands at 12 k-points) and 11 min (bands at 18 k-points) on 16 vCPUs (Intel Xeon).", "r²SCAN+SOC single point with band energies, 3 runs (20 atoms, 54 k-points, bands at 88 k-points): 3.2 to 5.1 min each on 16 vCPUs (Intel Xeon), summing to 12 min.", "BoltzTraP2, band interpolation and Boltzmann transport, 3 runs (20 atoms, 16 bands): from 27 s (459 irreducible k-points) to 29 s (252 irreducible k-points) on 4 vCPUs (Intel Xeon), summing to 84 s.", "BoltzTraP2, band interpolation and search for valleys (20 atoms, 16 bands, 201 irreducible k-points): 4 s on 4 vCPUs (Intel Xeon).", "Together these used 9.2 vCPU-hours."]}}